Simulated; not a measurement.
{"formula": "Ga(NH3)F3", "space_group": "Aem2", "property": "piezoelectric response", "method": {"name": "r²SCAN+rVV10, from the Berry phases and stresses of strained cells, the Born charges and the vibrations at Γ, at 0 K, with the response to a field in r²SCAN", "program": "dft", "known_error": "In our tests of r²SCAN on three crystals like wurtzite, d₃₃ was 2 to 20% from the measured one, and a soft crystal's coefficients, or those whose electrons' and atoms' parts largely cancel, can be much further off."}, "notes": ["The remaining notes are on the crystal's structure and ground state.", "The gap in r²SCAN+rVV10 is typically 20 to 30% too narrow, by our tests."], "values": {"largest_longitudinal_e_C_per_m2": null, "largest_longitudinal_d_pC_per_N": null, "largest_shear_d_pC_per_N": null, "size_of_hydrostatic_d_pC_per_N": null, "largest_longitudinal_g_mV_m_per_N": null, "largest_thickness_coupling_k2_percent": null, "largest_shear_thickness_coupling_k2_percent": null, "largest_clamped_film_e31f_C_per_m2": null, "largest_harvesting_figure_GPa": null, "e_C_per_m2": null, "d_pC_per_N": null}, "structure": {"cell": {"a": 5.416, "b": 5.428, "c": 9.566}, "sites": [["Ga", "4c", 0.2514, 0.25, 0], ["N", "4c", 0.2022, 0.25, 0.2038], ["H", "4c", 0.0198, 0.25, 0.2319], ["H", "8d", 0.2813, 0.0981, 0.2481], ["F", "4a", 0, 0, 0.4765], ["F", "4b", 0.5, 0, 0.0175], ["F", "4c", 0.2951, 0.25, 0.8087]], "relaxed_in": "r²SCAN+rVV10", "starting_structure": "a measured one from the Crystallography Open Database"}, "ground_state": {"method": "r²SCAN+rVV10", "program": "dft", "energy_above_hull_meV_per_atom": 0, "magnetic_order": "none"}, "notes_on_the_results": {"notes": ["No reliable coefficients were found. A vibration at Γ is imaginary, at 57i cm⁻¹, so in r²SCAN+rVV10 the crystal would distort, unless zero-point motion or heat holds it. The response to a strain is given only at a minimum. That vibration's kinetic energy is 100% F. Moving the atoms along the vibration at 57i cm⁻¹ would lower the space group to Pc."]}, "run_times": {"this_property": ["r²SCAN+rVV10 finite-difference Γ-point phonons with their ground state (16 atoms, 72 k-points): 55 s on 16 vCPUs (AMD EPYC).", "r²SCAN DFPT permittivity and Born charges with their ground state (16 atoms, 72 k-points, further k-points of its own for the field's response): 9 s on 16 vCPUs (AMD EPYC).", "Together these used 17 vCPU-minutes."]}}